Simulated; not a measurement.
{"formula": "BaGe2", "space_group": "I4_1/amd", "property": "relaxed structure and ground state", "method": {"name": "SCAN", "program": "VASP 6.6.1", "in_general": "The crystal is relaxed with density functional theory in VASP, a plane-wave PAW code, using SCAN, a meta-GGA functional, with spin. DFT starts from a learned potential's guess (PET-MAD or PET-OMat) where that lies near the starting structure, and from the starting structure too where the guess goes far. A few collinear magnetic orders are tried wherever a moment survives, and the relaxation keeps the starting symmetry unless such an order lowers it. All this is at 0 K, for perfectly ordered crystals, without zero-point energy, spin–orbit coupling, a Hubbard U or long-range dispersion forces. VASP gives the energies, forces and stresses, and our own optimiser moves the atoms and the cell, with the stress corrected for the finite cutoff."}, "values": {"volume_Å3_per_atom": 28.09, "density_g_per_cm3": 5.57, "formation_energy_eV_per_atom": -0.581, "band_gap_eV": 0.0, "magnetic_order": "none"}, "structure": {"origin_choice": 2, "cell": {"a": 4.775, "c": 14.784}, "sites": [["Ba", "4a", 0, 0.75, 0.125], ["Ge", "8e", 0, 0.25, 0.2919]], "relaxed_in": "SCAN", "starting_structure": "a measured one from the Crystallography Open Database", "before_relaxation": {"space_group": "I4_1/amd", "origin_choice": 2, "cell": {"a": 4.769, "c": 14.737}, "sites": [["Ba", "4a", 0, 0.75, 0.125], ["Ge", "8e", 0, 0.25, 0.2918]]}}, "measured": ["Measured at an unlisted temperature: a = 4.769 Å and c = 14.737 Å (Zeitschrift für Naturforschung B 35, 397, 1980; COD 7221343). That crystal was made under high pressure. The relaxed volume is 0.6% larger. In the measured cell, the relaxed fractional coordinates put every atom within 0.01 Å of its measured place."], "notes_on_the_results": {"notes": ["Relaxed BaGe₂: space group I4_1/amd, 6 atoms in the primitive cell, 28.09 Å³ per atom, 5.57 g/cm³", "Neighbours: Ba has 12 Ge (4 at 3.43 and 8 at 3.59 Å). Ge has 3 Ge (1 at 2.46 and 2 at 2.69 Å) and 6 Ba (2 at 3.43 and 4 at 3.59 Å).", "Formation energy: −0.581 eV per atom, from bcc Ba (space group Im-3m) and Ge (space group Fd-3m).", "Magnetism: no moments survive from a start with parallel spins.", "Band gap (SCAN): none, so it is a metal. The density of states at the Fermi level, averaged over about 0.1 eV, is 0.40 per eV per atom."]}, "run_times": {"this_calculation": ["VASP, SCAN single point, 2 runs (6 atoms): 3.6 min (32 k-points, spin-polarised, light settings) and 5.4 min (288 k-points) on 4 vCPUs (AMD EPYC).", "The learned potential PET-OMat, finite-difference Hessian to precondition DFT's relaxation (6 atoms): 8 s on 4 vCPUs (Intel Xeon).", "VASP, SCAN relaxation (6 atoms, 147 k-points, 4 steps): 6.3 min on 16 vCPUs (AMD EPYC).", "VASP, SCAN single point with band energies (6 atoms, 256 k-points, bands at 87 k-points): 5.4 min on 16 vCPUs (AMD EPYC).", "Together these used 3.7 vCPU-hours."]}}